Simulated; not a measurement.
{"formula": "Fe2Rh5Cu", "space_group": "I4/mmm", "property": "magnetic ground state among collinear orders", "method": {"name": "r²SCAN", "program": "dft", "known_error": "On metals of V to Ni other than oxides and halides in our tests, it told rightly whether a magnet has a net moment or is an antiferromagnet in 82 of 96, made strong magnets' net moments 14% too large on average, and gave moments to 13 of 22 that have no magnetic order. Its competing phases and elements may have used any of our builds. Put on one zero, their energies agreed within 0.13 meV per atom in nine of ten, but about one magnetic run in fifty ended in another state."}, "notes": ["The moments are spins alone, and a site's is that within a sphere whose radius is about 0.4 of its atom's shortest bond.", "A label such as Rh1 counts that element's sites, in the structure's order.", "Moments that are too large can reverse the polarisation's sign, as they do in iron.", "r²SCAN puts the magnetic metals Cr, Fe and Co too low in energy beside many of their compounds, so one that has been made can seem unstable, most of all where that element is among its competing phases.", "In our tests r²SCAN made most magnetic metals' net moments too large, a few by over half. A weak moment can be several times too large, and even a large one may not be real."], "caution": "Some of these results are doubtful; see the notes after them.", "structure": {"cell": {"a": 5.372, "c": 7.381}, "sites": [["Fe", "4c", 0, 0.5, 0], ["Rh", "2a", 0, 0, 0], ["Rh", "8f", 0.25, 0.25, 0.25], ["Cu", "2b", 0, 0, 0.5]], "relaxed_in": "r²SCAN", "starting_structure": "a calculated one from the Alexandria database"}, "values": {"magnetic_order": "ferromagnetic", "kind_of_order_is_decided_in_this_method": true, "net_moment_μB_per_formula_unit": 9.31, "magnetisation_T": 1.02, "site_moments_μB": {"Fe": 3.37, "Rh1": 0.27, "Rh2": 0.62, "Cu": 0.19}, "spin_polarisation_at_fermi_level_percent": -7, "list_of_orders": [{"order": "parallel spins", "energy_meV_per_magnetic_atom": 0}, {"order": "spins opposed in none of the Fe–Fe pairs at 3.69 Å and 1/4 at 3.80 Å", "energy_meV_per_magnetic_atom": 17.1}, {"order": "spins opposed in none of the Fe–Fe pairs at 3.69 Å and half at 3.80 Å", "energy_meV_per_magnetic_atom": 58}, {"order": "spins opposed in none of the Fe–Fe pairs at 3.69 Å and all at 3.80 Å", "energy_meV_per_magnetic_atom": 61}, {"order": "spins opposed in all of the Fe–Fe pairs at 3.69 Å and none at 3.80 Å", "energy_meV_per_magnetic_atom": 82}]}, "ground_state": {"method": "r²SCAN", "program": "dft", "energy_above_hull_meV_per_atom": 75}, "notes_on_the_results": {"notes": ["By their coarse meshes of k-points, the list's energies can be several meV off.", "The polarisation is averaged over about 0.1 eV, and is negative since it favours the minority spin.", "This is the lowest state found from nine collinear starts. The list's distances and energies, per Fe, are from rougher runs with fewer k-points, on the structure relaxed from parallel spins. With the two compared states relaxed and with the full k-points, the best other state of short period (spins opposed in none of the pairs at 3.69 Å and all at 3.80 Å) lies 52 meV per Fe higher. An order that turns over less often, as with two layers up and two down, or unevenly, as with one spin in four, lies closer to parallel spins, at +24 meV per Fe with the full k-points, but isn't counted as the best other state. The list leaves out further states, from +104 up."]}}